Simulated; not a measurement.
{"series": "Crystals of Sn with 2 ligands bound by 1 C, 2 ligands bound by 1 Se", "what_changes": "the ligands, or the crystal's form", "about": "These values are gathered from the members' own records, and the series may have further members that aren't given here. A pair of members is compared in the methods that have both. The methods disagree on it if two put it in opposite orders, each by more than any stated margin, and it's otherwise too close to tell if one is within that margin. Signs are counted likewise. A percentage is null where the mean size is within the margin. Agreement between methods doesn't show that they're right.", "quantities": [{"quantity": "the static energy of sublimation, in kJ/mol", "methods_and_checks": ["Plane-wave PAW DFT in VASP 6.6.1, at 520 eV, without spin–orbit coupling. rev-vdW-DF2 relaxed the crystal, with its cell and in its starting symmetry unless a mode at Γ proved clearly unstable, and the free molecule. r²SCAN-D4, r²SCAN+rVV10 and, in all but the dearest crystals, PBE0-D4 are single points on those structures. The compound is taken to stay this crystal and to evaporate whole: melting, other crystal forms, the loss of a ligand and decomposition weren't calculated, so a value doesn't show that it can be sublimed. In a check against measurements, rev-vdW-DF2 met our marks for enthalpies and temperatures, but missed our mark for changes between like compounds. They're mostly halides, carbonyls, cyclopentadienyls and β-diketonates, with no amide or alkoxide. Some vibrations, single points and gases' shapes were redone after its first scores. On 69 measured crystals the enthalpy's mean error was 13% in rev-vdW-DF2, 13% in r²SCAN-D4, 19% in r²SCAN+rVV10 and 11% in PBE0-D4, with biases of +8%, +3%, +17% and +3%. Part of that is the measurements', as two of one compound differ by 13% on average, in the 39 that have several. In rev-vdW-DF2 the change between 92 like pairs was off by 14 kJ/mol (81% of its mean size), with the right sign in 40 of the 53 changes of 10 kJ/mol or more. On 29, the kelvins at which a measured pressure is reached were off by 8%, 12%, 8% and 12%, in that order of methods, and the pressures by a mean 1.0, 1.6, 1.0 and 1.7 powers of ten. For the 16 metal-organics, hypothetical packings included, log10 of the calculated pressure over the measured one averaged +1.2, +1.9, +0.1 and +2.4, and 9 M(acac)3's entropies of sublimation were 12 to 20% too high, which r²SCAN+rVV10's high enthalpies offset. Hypothetical packings were off by 24% in 25 enthalpies and 15% in 6 temperatures, in rev-vdW-DF2. The worst temperature, ZrBr4's, was off by -44%."], "members": [{"member": "Sn(C5H4NSe)2(Me)2 (C5H4NSe is [Se-]c1ccccn1; Me is [CH3-]) in Pna2_1, COD 7030176", "rev-vdW-DF2": 129.6, "r²SCAN-D4": 122.3, "r²SCAN+rVV10": 131.5, "PBE0-D4": 132.4}, {"member": "Sn(tBu)2(C5H4NSe)2 (tBu is C[C-](C)C; C5H4NSe is [Se-]c1ccccn1) in C2, COD 7030178", "rev-vdW-DF2": 147.1, "r²SCAN-D4": 134.6, "r²SCAN+rVV10": 149.9, "PBE0-D4": 138.4}], "agreement": {"margin": 2.0, "all methods": {"on_each_member's_sign": {"agree": 2, "disagree": 0}, "on_each_pair's_order": {"agree": 1, "disagree": 0}}, "r²SCAN-D4 against rev-vdW-DF2": {"on_each_member's_sign": {"agree": 2, "disagree": 0}, "on_each_pair's_order": {"agree": 1, "disagree": 0}, "mean_difference": -9.9, "mean_absolute_difference_as_percent_of_the_mean_size": 7.2, "mean_absolute_difference_in_changes_between_members_as_percent_of_their_mean_size": 29.7}, "r²SCAN+rVV10 against rev-vdW-DF2": {"on_each_member's_sign": {"agree": 2, "disagree": 0}, "on_each_pair's_order": {"agree": 1, "disagree": 0}, "mean_difference": 2.35, "mean_absolute_difference_as_percent_of_the_mean_size": 1.7, "mean_absolute_difference_in_changes_between_members_as_percent_of_their_mean_size": 5.1}, "PBE0-D4 against rev-vdW-DF2": {"on_each_member's_sign": {"agree": 2, "disagree": 0}, "on_each_pair's_order": {"agree": 1, "disagree": 0}, "mean_difference": -2.95, "mean_absolute_difference_as_percent_of_the_mean_size": 4.2, "mean_absolute_difference_in_changes_between_members_as_percent_of_their_mean_size": 65.7}}}]}